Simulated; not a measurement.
{"material": "amorphous SiO₂/largely crystalline HfO₂ with an oxide layer of 50% Bi and 50% Sn, at 3.6×10¹⁴ cations/cm²", "family": "thinner and thicker dipole layers between amorphous silica and largely crystalline hafnia", "design": {"dopant": "Bi", "codopant": "Sn", "share": 50, "cations": 4}, "added_cations_1e14_per_cm2": {"Bi": 1.81, "Sn": 1.81}, "method": "Learned potentials made this structure. NEP89 quenched the two films, and PET-MAD relaxed them, and then, with every mass set to 25 u, melted the middle of the stack at 5000 K, held it at 3200 K for 4.5 ps, cooled it to 1400 K in 9 ps and then to 100 K, and relaxed it. r²SCAN at 500 eV (PAW, Γ point, dipole correction) then relaxed it for up to 12 steps, towards 0.12 eV/Å. Atoms tagged 0 stayed where the potentials put them, and those tagged 2 moved as one body. The undoped stacks' and crystalline oxides' values were calculated beforehand in the DFT code, with the same PAW files. A threshold shift is the vacuum step of a blank, which is the same stack with a layer of HfO₂, less this stack's. The blank's layer has as many cations as this one. What HSE06 adds to the blank is taken from a blank with eight. No cell was tested for whether bonds still join the silica to the hafnia.", "check_against_measurements": "At this dose the method failed its check. With La, Al and Y, mean shifts from the blank were 0.165 V off, where predicting no shift gives 0.166, though the three came out in the measured order. From the stack with no layer, which wasn't the check's zero, they were 0.05 V off. The measured values were interpolated or scaled from other doses, and the other elements and quantities are unchecked at this one. No measured shift was compared for Bi. No measured shift was compared for Sn.", "limits": "There is no silicon channel, gate metal or fixed charge, and the layer was put at the interface by hand. The potentials have no explicit long-range electrostatics. PET-MAD's energies favour large dipoles more than r²SCAN's do, so it probably exaggerates differences between layers. The slab's free faces can set its gap. The melt's height is fixed by an assumed volume for each oxide, which the added thickness mostly repeats.", "note": "This is one small glass. Its step scatters from glass to glass by 0.6 to 1.2 V, depending on the layer, so only the mean of many is a prediction. A state's shares are as the DFT code divides it among the atoms, and another division would give other shares.", "zero_of_the_shifts": "The blank only adds HfO₂ to HfO₂, which should shift nothing, yet its vacuum step lies 0.21 ± 0.05 V from that of the stack with no layer, for an unknown cause. So the zero of these shifts is unsure by about that much, and those from the blank were mostly more negative than the measured ones. This layer's mean shift is negative from the blank and positive from the stack with no layer, so the calculation doesn't show which way it moves a threshold.", "threshold_shift_of_all_cells_V": {"mean": -0.192, "standard_error": 0.061, "cells": 123, "mean_from_the_stack_with_no_layer": 0.01}, "r2SCAN": {"vacuum_step_hafnia_less_silica_eV": -2.225, "slab_gap_eV": 3.531, "highest_filled_state_shares": {"O": 0.84, "Si": 0.02, "Hf": 0.02, "Sn": 0.0, "Bi": 0.12}, "lowest_empty_state_shares": {"O": 0.51, "Si": 0.0, "Hf": 0.19, "Sn": 0.26, "Bi": 0.04}, "threshold_shift_V": 0.762, "largest_force_left_eV_per_angstrom": 0.274, "dopants": {"Bi": {"effective_coordination_number": 4.6, "oxygen_bond_angstrom": 2.288, "share_of_its_oxygens_on_Si": 0.22, "share_of_its_oxygens_on_Hf": 0.78}, "Sn": {"effective_coordination_number": 5.19, "oxygen_bond_angstrom": 2.04, "share_of_its_oxygens_on_Si": 0.27, "share_of_its_oxygens_on_Hf": 0.73}}, "Si_O_Si_bridges": 43, "oxygens_on_one_Si": 10, "O_O_bonds": 0}, "structure_from_the_learned_potentials": {"cell_angstrom": [10.5, 10.5, 28.0], "elements": "O Si O Si O O Si Si O Si O Si O O O O Si O O O O Si Si O O O Si O O O O O Si O O O O Si O O O O Si O O Si Si Si O O O Si O O Si O O O O O O Si Si O O O O O Si Si Si Si O O O O O Hf O Hf O Hf O O O O Hf O O O Hf O O O Hf Hf O O O O O Hf O O O Hf O O O O O Hf Hf Hf Hf Hf Hf O O Hf O O O O Hf Hf O Hf O O Hf O Hf O O O O Hf Hf Hf O O O O O Sn O O Bi O O O Bi Sn O", "tags": "11000111100000111010100001100110101010001001010000001100100111111111110012121112111122121221121111122122122212211212212221221212222211112212121111111111111", "positions_angstrom": [[1.885, 1.422, 15.048], [6.875, 2.477, 11.275], [5.775, 4.204, 5.594], [0.482, 7.724, 6.237], [7.397, 4.171, 7.604], [2.953, 3.762, 10.045], [5.636, 10.391, 10.962], [4.976, 9.157, 13.681], [4.151, 5.19, 12.051], [7.151, 4.893, 6.157], [1.87, 5.605, 8.472], [2.647, 4.184, 8.483], [4.549, 8.046, 6.495], [10.038, 4.964, 7.468], [6.925, 2.758, 9.684], [8.646, 4.878, 15.076], [5.909, 6.978, 9.928], [0.224, 9.252, 5.693], [7.352, 7.769, 9.882], [6.677, 8.81, 7.608], [5.741, 1.367, 11.582], [1.114, 0.074, 6.145], [10.056, 5.0, 5.837], [2.691, 8.866, 8.398], [0.391, 0.531, 7.514], [1.567, 5.083, 11.773], [2.935, 4.195, 11.649], [0.072, 7.45, 7.813], [1.223, 1.496, 5.364], [10.224, 5.825, 10.016], [0.242, 1.054, 12.228], [8.544, 4.627, 5.333], [3.384, 8.911, 9.911], [0.797, 4.043, 5.357], [3.056, 3.031, 12.756], [3.434, 2.932, 5.648], [6.872, 10.23, 9.91], [5.918, 7.465, 7.126], [4.088, 4.281, 7.747], [10.306, 6.548, 5.355], [4.51, 7.761, 10.263], [8.363, 1.619, 7.698], [0.286, 5.98, 8.493], [10.424, 3.304, 10.74], [2.669, 10.062, 6.199], [9.874, 4.307, 14.08], [9.507, 0.617, 8.321], [7.537, 9.067, 8.954], [5.611, 6.534, 8.418], [2.092, 7.518, 6.185], [8.942, 9.605, 8.426], [4.738, 3.371, 6.551], [8.334, 1.992, 11.747], [9.863, 1.035, 9.808], [7.131, 2.637, 8.088], [1.788, 3.089, 7.61], [9.574, 4.929, 12.571], [5.706, 2.26, 7.321], [6.842, 6.506, 6.189], [9.868, 2.725, 14.29], [4.276, 10.261, 10.083], [9.849, 1.848, 11.177], [5.75, 5.141, 12.268], [6.305, 5.812, 10.916], [3.157, 0.373, 12.728], [0.351, 8.276, 16.74], [5.75, 9.395, 12.267], [2.256, 8.916, 11.094], [2.434, 9.45, 12.65], [0.052, 4.817, 11.268], [1.808, 2.898, 5.973], [3.081, 8.616, 6.833], [9.291, 10.36, 15.175], [1.963, 9.073, 22.663], [9.099, 7.443, 14.322], [5.464, 9.071, 22.659], [3.539, 8.437, 13.383], [0.192, 6.981, 18.533], [7.363, 3.072, 17.304], [3.714, 2.674, 22.225], [2.157, 2.632, 18.31], [3.757, 1.431, 18.577], [8.922, 0.577, 18.804], [6.268, 5.874, 13.594], [3.716, 4.143, 20.834], [7.216, 4.142, 20.843], [7.185, 6.975, 18.48], [1.972, 6.63, 22.608], [5.492, 8.091, 18.314], [0.213, 4.146, 20.847], [7.213, 2.669, 22.23], [0.748, 5.004, 14.591], [6.915, 5.635, 16.777], [8.963, 6.629, 22.615], [3.772, 6.789, 18.439], [0.383, 1.55, 18.549], [4.851, 10.454, 14.699], [7.02, 0.053, 17.018], [1.971, 8.036, 18.814], [1.967, 3.822, 22.655], [7.218, 1.417, 20.644], [5.379, 9.294, 16.574], [3.722, 6.671, 20.649], [0.206, 1.42, 20.649], [1.948, 5.519, 18.872], [5.466, 5.26, 21.131], [0.211, 9.392, 20.849], [7.216, 6.67, 20.652], [4.515, 2.914, 15.683], [3.712, 9.391, 20.842], [8.962, 3.821, 22.663], [7.41, 6.734, 14.956], [8.854, 4.459, 17.096], [3.715, 7.922, 22.236], [3.595, 1.739, 14.172], [0.213, 7.925, 22.243], [8.964, 5.262, 21.139], [2.026, 0.2, 19.064], [5.465, 1.378, 22.595], [7.214, 7.922, 22.239], [3.712, 1.416, 20.643], [10.167, 3.072, 17.532], [7.216, 9.389, 20.845], [5.465, 6.627, 22.609], [2.052, 9.408, 17.388], [0.212, 2.674, 22.233], [3.526, 8.107, 16.751], [5.465, 0.005, 21.126], [0.216, 6.672, 20.657], [8.962, 9.073, 22.667], [1.962, 0.009, 21.132], [5.461, 3.819, 22.656], [8.988, 9.643, 16.976], [3.766, 0.1, 17.082], [0.396, 0.184, 17.163], [0.033, 5.725, 16.992], [1.962, 1.382, 22.6], [8.962, 0.009, 21.133], [7.013, 1.43, 18.493], [1.967, 5.262, 21.133], [5.456, 0.27, 19.084], [8.96, 1.378, 22.606], [3.875, 5.336, 17.005], [5.244, 2.752, 18.52], [7.546, 8.067, 16.631], [0.17, 0.855, 14.176], [9.001, 8.137, 18.673], [8.799, 5.496, 18.9], [0.613, 7.293, 14.693], [6.388, 3.661, 12.24], [5.831, 8.243, 14.776], [5.526, 5.602, 19.001], [1.841, 4.295, 16.873], [5.476, 4.086, 17.023], [1.092, 9.406, 13.598]]}, "structure_after_r2SCAN": {"cell_angstrom": [10.5, 10.5, 28.0], "elements": "O Si O Si O O Si Si O Si O Si O O O O Si O O O O Si Si O O O Si O O O O O Si O O O O Si O O O O Si O O Si Si Si O O O Si O O Si O O O O O O Si Si O O O O O Si Si Si Si O O O O O Hf O Hf O Hf O O O O Hf O O O Hf O O O Hf Hf O O O O O Hf O O O Hf O O O O O Hf Hf Hf Hf Hf Hf O O Hf O O O O Hf Hf O Hf O O Hf O Hf O O O O Hf Hf Hf O O O O O Sn O O Bi O O O Bi Sn O", "tags": "11000111100000111010100001100110101010001001010000001100100111111111110012121112111122121221121111122122122212211212212221221212222211112212121111111111111", "positions_angstrom": [[1.673, 1.443, 14.952], [6.828, 2.536, 11.264], [5.775, 4.204, 5.594], [0.482, 7.724, 6.237], [7.397, 4.171, 7.604], [2.893, 3.705, 10.037], [5.625, 10.448, 10.876], [4.882, 9.3, 13.553], [4.035, 5.255, 11.908], [7.151, 4.893, 6.157], [1.87, 5.605, 8.472], [2.647, 4.184, 8.483], [4.549, 8.046, 6.495], [10.038, 4.964, 7.468], [6.903, 2.798, 9.677], [8.469, 5.092, 14.815], [5.881, 7.014, 9.916], [0.224, 9.252, 5.693], [7.324, 7.799, 9.908], [6.677, 8.81, 7.608], [5.718, 1.402, 11.542], [1.114, 0.074, 6.145], [10.056, 5.0, 5.837], [2.691, 8.866, 8.398], [0.391, 0.531, 7.514], [1.439, 5.048, 11.696], [2.836, 4.221, 11.599], [0.072, 7.45, 7.813], [1.223, 1.496, 5.364], [10.169, 5.95, 9.983], [0.289, 1.442, 12.165], [8.544, 4.627, 5.333], [3.372, 8.955, 9.881], [0.797, 4.043, 5.357], [3.008, 3.17, 12.818], [3.434, 2.932, 5.648], [6.867, 10.27, 9.854], [5.918, 7.465, 7.126], [4.088, 4.281, 7.747], [10.306, 6.548, 5.355], [4.486, 7.803, 10.25], [8.363, 1.619, 7.698], [0.286, 5.98, 8.493], [10.262, 3.406, 10.448], [2.669, 10.062, 6.199], [9.696, 4.394, 13.917], [9.507, 0.617, 8.321], [7.537, 9.067, 8.954], [5.611, 6.534, 8.418], [2.092, 7.518, 6.185], [8.942, 9.605, 8.426], [4.738, 3.371, 6.551], [8.305, 2.077, 11.723], [9.832, 0.996, 9.827], [7.131, 2.637, 8.088], [1.788, 3.089, 7.61], [9.405, 4.895, 12.383], [5.706, 2.26, 7.321], [6.842, 6.506, 6.189], [9.617, 2.842, 14.3], [4.255, 10.312, 10.025], [9.79, 1.984, 11.06], [5.618, 5.18, 12.199], [6.265, 5.836, 10.892], [2.987, 0.546, 12.637], [0.177, 8.526, 16.377], [5.699, 9.429, 12.165], [2.2, 9.008, 11.016], [2.31, 9.603, 12.537], [-0.063, 4.847, 11.135], [1.808, 2.898, 5.973], [3.081, 8.616, 6.833], [9.043, 10.455, 14.828], [1.76, 9.381, 22.298], [8.892, 7.599, 13.902], [5.261, 9.379, 22.294], [3.417, 8.633, 13.31], [0.025, 7.273, 18.187], [7.127, 3.346, 17.029], [3.511, 2.982, 21.86], [1.898, 2.986, 18.104], [3.574, 1.862, 18.11], [8.72, 0.853, 18.521], [5.996, 5.967, 13.535], [3.514, 4.451, 20.469], [7.013, 4.45, 20.478], [7.075, 7.269, 18.152], [1.769, 6.938, 22.242], [5.35, 8.326, 18.001], [0.01, 4.454, 20.481], [7.01, 2.977, 21.864], [0.59, 5.069, 14.37], [6.746, 5.883, 16.528], [8.76, 6.937, 22.249], [3.533, 7.128, 18.094], [0.178, 1.825, 18.23], [4.791, 10.674, 14.471], [6.877, 0.276, 16.704], [1.757, 8.38, 18.476], [1.764, 4.13, 22.29], [7.015, 1.725, 20.278], [5.132, 9.654, 16.42], [3.519, 6.98, 20.284], [0.003, 1.728, 20.283], [1.759, 5.859, 18.536], [5.263, 5.569, 20.766], [0.008, 9.7, 20.484], [7.014, 6.978, 20.287], [4.101, 2.987, 16.066], [3.509, 9.7, 20.477], [8.759, 4.129, 22.298], [7.246, 6.94, 14.703], [8.654, 4.708, 16.81], [3.512, 8.231, 21.87], [3.398, 1.786, 14.149], [0.01, 8.233, 21.877], [8.761, 5.57, 20.774], [1.865, 0.53, 18.669], [5.262, 1.686, 22.23], [7.011, 8.23, 21.874], [3.51, 1.725, 20.278], [9.942, 3.332, 17.241], [7.013, 9.697, 20.479], [5.262, 6.936, 22.243], [1.826, 9.742, 17.023], [0.009, 2.982, 21.868], [3.33, 8.428, 16.477], [5.262, 0.313, 20.761], [0.013, 6.98, 20.292], [8.759, 9.381, 22.302], [1.759, 0.317, 20.766], [5.258, 4.128, 22.29], [8.79, 9.882, 16.686], [3.526, 0.418, 16.681], [0.128, 0.449, 16.844], [-0.158, 5.987, 16.664], [1.759, 1.69, 22.234], [8.759, 0.317, 20.767], [6.824, 1.69, 18.173], [1.764, 5.57, 20.768], [5.212, 0.523, 18.64], [8.757, 1.687, 22.241], [3.679, 5.676, 16.668], [5.147, 3.055, 18.505], [7.598, 8.21, 16.346], [-0.045, 1.024, 14.025], [8.858, 8.452, 18.432], [8.621, 5.784, 18.582], [0.372, 7.47, 14.381], [6.284, 3.707, 12.229], [5.683, 8.44, 14.7], [5.316, 5.838, 18.641], [1.672, 4.562, 16.534], [5.27, 4.441, 17.04], [0.919, 9.554, 13.403]]}, "run_times": ["melt and quench of 2 cells with the learned potential PET-MAD, 64 runs (155 atoms): 1,879 to 5,284 s each on 4 vCPUs (AMD EPYC, Intel Xeon).", "r²SCAN relaxation, 128 runs (155 atoms): 81 to 1,087 s each on 16 vCPUs (AMD EPYC, Intel Xeon).", "HSE06 single point, 4 runs (155 atoms): 502 to 830 s each on 16 vCPUs (AMD EPYC, Intel Xeon)."]}